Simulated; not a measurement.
{"formula": "Y6CTe3S2", "space_group": "C2/m", "property": "orbital make-up of the electronic states", "method": {"name": "r²SCAN, with Löwdin's projections of the states", "program": "our DFT code", "known_error": "In our tests on 61 crystals, our DFT code and VASP agreed within 0.05 eV on a centre and 1 point on a share nine times in ten, but another choice of orbitals often changes a share by 10 to 60% of itself, and typically moves a centre by 0.1 eV, or by 0.3 for an early metal's d and 0.7 for a metal's p."}, "notes": ["Our DFT code projects the states on free atoms' orbitals, made orthogonal by Löwdin's method, and our own script averages over energy, so counts and shares are approximate.", "A shell's centre is the mean energy of the middle 80% of its filled states, over all its element's atoms, and its marks are the means around their 10% and 90% points. Its count includes its share of the bonds, so a formally empty shell has one too.", "Energies are from the Fermi level, and states are counted down to −17 eV. A shell may have gaps between its marks, so its centre is a mean and needn't be a level. Weight in a distant band can pull a mark far out, and the centre too.", "Densities of states are of both spins, and are converged to about 5%, except beside narrow peaks and in dips. Those at the Fermi level are averaged over about 0.1 eV, so beside a steep edge they take in its tail.", "The rest of the states lies in shells that aren't named, such as most elements' outer s, or in no orbital, as between the atoms. Most metals' empty p shells aren't projected on, so their neighbours' counts and shares take in part of that weight.", "The d shell of Y is wide enough to take in part of the neighbours' states, so its weight in the filled states and at the Fermi level can be too high.", "These states are calculated without spin–orbit coupling, which would split Te 5p."], "structure": {"cell": {"a": 6.96, "b": 12.046, "c": 7.311, "beta": 108.45}, "sites": [["Y", "4i", 0.2382, 0, 0.7974], ["Y", "8j", 0.2191, 0.1535, 0.1973], ["C", "2a", 0, 0, 0], ["Te", "2d", 0, 0.5, 0.5], ["Te", "4h", 0, 0.1734, 0.5], ["S", "4g", 0, 0.3344, 0]], "relaxed_in": "r²SCAN", "starting_structure": "a calculated one from the Alexandria database"}, "values": {"filled_shells": {"Y 4d": {"electrons_per_atom": 2.1, "centre_eV": null, "lower_mark_eV": null, "upper_mark_eV": -0.3}, "C 2p": {"electrons_per_atom": 3.4, "centre_eV": -2.55, "lower_mark_eV": -3.1, "upper_mark_eV": -2.3}, "Te 5s": {"electrons_per_atom": 1.6, "centre_eV": -12.28, "lower_mark_eV": -12.7, "upper_mark_eV": -11.6}, "Te 5p": {"electrons_per_atom": 4.6, "centre_eV": -3.85, "lower_mark_eV": -5.3, "upper_mark_eV": -2.4}, "S 3p": {"electrons_per_atom": 4.6, "centre_eV": -5.36, "lower_mark_eV": -6.1, "upper_mark_eV": -4.1}}, "states_at_the_fermi_level_per_eV_per_atom": 0.4, "mean_states_per_eV_per_atom_in_ranges_from_the_fermi_level": {"−1.5 to 0 eV": 0.22, "−0.3 to 0 eV": 0.43, "0 to 0.3 eV": 0.35, "0 to 1.5 eV": 0.44}, "shares_at_the_fermi_level_percent": {"Y 4d": 84, "Te 5p": 6, "S 3p": 2, "C 2p": 2, "the rest": 6}, "states_at_the_fermi_level_per_eV_per_atom_of_its_element": {"Y 4d": 0.67, "C 2p": 0.081, "Te 5s": 0.007, "Te 5p": 0.089, "S 3p": 0.05}}, "ground_state": {"method": "r²SCAN", "program": "our DFT code", "energy_above_hull_meV_per_atom": 16, "magnetic_order": "none"}, "notes_on_the_results": {"notes": ["Part of Y 4d lies far down, among the s bands, which pull its lower mark down to −9.6 eV, and can pull its centre too, which comes out at −3.39 eV, so neither is given as a value.", "Within 1.5 eV of the Fermi level the density of states, per eV and atom and averaged over about 0.1 eV, is highest (0.79) at the upper end of that range. Within 1.5 eV of the Fermi level it is lowest (0.004) at −1.45 eV."]}, "run_times": {"this_property": ["Our DFT code, r²SCAN single point with density of states (12 atoms, 180 k-points, 1,440-point k-mesh for the density of states): 62 s on 16 vCPUs (AMD EPYC)."]}}